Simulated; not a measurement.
{"formula": "MgCdSi2As4", "space_group": "I-4", "property": "point defect", "of": {"defect": "In on Cd's site"}, "method": {"name": "DD-RSH-CAM supercell at one k-point, with the atoms held where r²SCAN left them after a search in PBEsol, and corrected for its size", "program": "VASP 6.6.1, with our DFT code for the band gap and the permittivities, and pydefect 0.10.1 for the correction", "known_error": "Seventeen donors' levels were 0.19 eV from measured ones on average, but the six deeper than 0.1 eV were 0.4 off and the worst 1.7."}, "notes": ["Charges from +1 to −1 were calculated, in a supercell of 48 atoms whose images lie 10.8 Å apart. There, at one mean-value k-point, away from Γ, VASP relaxed twelve defect structures with PBEsol, and then, with r²SCAN, the best at each charge that the defect held. A relaxation stops, often at its first step in the second functional, once it is predicted to gain under 4 meV more in the first or 8 meV in the second, and that gain is counted. One that runs out of steps may have up to 50 meV left. The size correction (after Kumagai and Oba) uses a static permittivity of 12.0 to 12.3 by axis.", "Only the nearest neighbours are listed, so longer bonds may be left out.", "A shallow level's depth isn't the hybrid's own, since the model takes its mass and permittivity from the study in r²SCAN.", "The remaining notes are on the crystal's structure and ground state.", "The gap in r²SCAN is typically 20 to 30% too narrow, by our tests."], "structure": {"cell": {"a": 5.913, "c": 10.823}, "sites": [["Mg", "2a", 0, 0, 0], ["Cd", "2c", 0, 0.5, 0.25], ["Si", "2b", 0, 0, 0.5], ["Si", "2d", 0, 0.5, 0.75], ["As", "8g", 0.2114, 0.2535, 0.6229]], "relaxed_in": "r²SCAN", "starting_structure": "a calculated one from the Open Quantum Materials Database"}, "values": {"host_band_gap_eV": 1.94, "stable_charges": [1, 0], "transition_levels": [{"charges": "+1/0", "above_valence_band_eV": 1.92, "below_conduction_band_eV": 0.03, "kind": "shallow donor"}]}, "ground_state": {"method": "r²SCAN", "program": "our DFT code", "energy_above_hull_meV_per_atom": 0, "magnetic_order": "none"}, "notes_on_the_results": {"notes": ["VASP then ran DD-RSH-CAM on three of the defect's structures and on the perfect cell, with the atoms held. Those are the states that were stable in r²SCAN or might become so, and the hybrid hasn't tested any other charge. The valence-band top is the perfect cell's highest level, moved by r²SCAN's step from its k-point to the true top, and the gap of 1.9 eV is DD-RSH-CAM's by our DFT code. DD-RSH-CAM's share of exact exchange falls from 100% at short range to 10% at long range, which is the inverse of the crystal's electronic permittivity, and is half way between at 0.4 Å.", "As the Fermi level rises through the gap, the defect's charge goes from +1 to 0. (+1/0) is shallow: no deeper state of its electron was found, and a hydrogen-like model with a calculated band mass of 0.28 free-electron masses binds it by roughly 0.026 eV. No negative state was found to be stable in the gap (though the crossing (+1/−1) lies only 0.10 eV inside the conduction band).", "Counting from the valence-band top, the study from r²SCAN's energies, in HSE06's gap of 1.9 eV, has (+1/0) shallow, about 0.026 eV from the conduction-band bottom by a hydrogen-like model.", "At a charge of +1, it has 4 As at 2.66 Å, where Cd had 4 As at 2.66 Å."]}, "run_times": {"this_property": ["Our DFT code, r²SCAN DFPT permittivity and Born charges with their ground state (8 atoms, 75 k-points, 7×7×7 k-mesh for the density and further k-points of its own for the field's response): 52 s on 16 vCPUs (AMD EPYC).", "Our DFT code, RPA@r²SCAN dielectric matrix at one q-point with its ground state (8 atoms, 4 k-points, 789 empty bands, 150 eV screening cutoff): 9 s on 16 vCPUs (AMD EPYC).", "Our DFT code, DD-RSH-CAM single point (8 atoms, 4×4×4 k-mesh): 43 s on 16 vCPUs (AMD EPYC).", "Our DFT code, DD-RSH-CAM's screened stand-in single point with band energies (8 atoms, 4×4×4 k-mesh, bands at 4 k-points): 39 s on 16 vCPUs (AMD EPYC).", "Our DFT code, r²SCAN single point (8 atoms, 4×4×4 k-mesh): 8 s on 4 vCPUs (Intel Xeon 6975P-C).", "Our DFT code, HSE06 single point with band energies (8 atoms, 4×4×4 k-mesh, bands at 4 k-points): 51 s on 16 vCPUs (Intel Xeon).", "Our DFT code, r²SCAN single point with band energies (8 atoms, 5×5×5 k-mesh, bands at 4 k-points): 10 s on 4 vCPUs (Intel Xeon Platinum 8259CL).", "Our DFT code, r²SCAN DFPT Γ-point phonons, permittivity and Born charges with their ground state (8 atoms, 75 k-points, 7×7×7 k-mesh for the density and further k-points of its own for the field's response): 2.8 min on 4 vCPUs (Intel Xeon 6975P-C).", "pydefect, finite-size charge corrections, 13 runs: 2 to 3 s each on 4 vCPUs (AMD EPYC), summing to 28 s.", "Its runs, timed or not, include those on the perfect crystal, and the semilocal search for the defect's structures."]}}